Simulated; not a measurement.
{"formula": "SrNb(PO4)2", "space_group": "C2/m", "property": "magnetic ordering temperature, exchange couplings and magnons", "method": {"name": "r²SCAN fit to collinear orders' energies, with a classical Monte Carlo", "program": "The DFT code and UppASD 6.0.2", "known_error": "On insulators in our tests, it came within a quarter of the measured ordering temperature for 8 of 17, and was mostly too high."}, "notes": ["These values belong to the calculated collinear order, which may well not be the real one, and another order would have others.", "The couplings are from the energies of collinear orders, with the relaxed crystal held. 17 runs were made, in cells of up to 48 atoms. The k-meshes have 30 to 72 points.", "The Curie–Weiss temperature is much rougher than an ordering temperature, and can have the wrong sign where couplings compete.", "A coupling's neighbours are the number of such pairs that an atom of its first site has, on average.", "With the same couplings, quantum spins S would have mean-field and Curie–Weiss temperatures (S + 1)/S times as large as these classical ones.", "The remaining notes are on the crystal's structure and ground state.", "r²SCAN can choose the wrong magnetic order, or give one to a crystal that really has none."], "caution": "Some of these results are doubtful; see the notes after them.", "values": {"neel_temperature_K": 6.4, "mean_field_temperature_K": 39, "curie_weiss_temperature_K": -38, "model_keeps_the_order": null, "magnon_bandwidth_meV": null, "mean_spins_with_what_they_induce_μB": {"Nb": 1.0}, "chief_couplings": [{"pair": "Nb–Nb", "distance_Å": 4.89, "neighbours": 2, "spins": "opposed", "J_meV": 0.09}, {"pair": "Nb–Nb", "distance_Å": 4.89, "neighbours": 2, "spins": "parallel", "J_meV": 0.08}, {"pair": "Nb–Nb", "distance_Å": 5.31, "neighbours": 2, "spins": "opposed", "J_meV": -4.98}, {"pair": "Nb–Nb", "distance_Å": 7.54, "neighbours": 2, "spins": "opposed", "J_meV": -0.1}]}, "structure": {"cell": {"a": 8.215, "b": 5.306, "c": 7.538, "beta": 93.9}, "sites": [["Sr", "2a", 0, 0, 0], ["Nb", "2c", 0, 0, 0.5], ["P", "4i", 0.3657, 0, 0.7268], ["O", "4i", 0.2335, 0, 0.5691], ["O", "4i", 0.2978, 0, 0.9069], ["O", "8j", 0.0307, 0.2596, 0.2953]], "relaxed_in": "r²SCAN", "starting_structure": "a calculated one from the Alexandria database"}, "ground_state": {"method": "r²SCAN", "program": "dft", "energy_above_hull_meV_per_atom": 33, "magnetic_order": "antiferromagnetic", "kind_of_order_is_decided_in_this_method": false}, "notes_on_the_results": {"notes": ["They are fitted to E = −Σ J e·e over pairs of unit vectors, so a positive J favours parallel spins. There are 7 couplings, out to 9.0 Å, which take in those of longer bonds. Of the couplings, 3 are too small to tell from none, and taken as none. The fit has no separate term for 2 bonds within that reach, the shortest at 8.21 Å, so their couplings are either missing or taken in by others. The fit misses the energies by 0.02 meV per spin, where those energies span 10 meV per spin.", "All of one atom's couplings add up to: Nb +10.1 meV. In such a sum each counts as positive where it favours this order. In the model, parallel spins lie 10.0 meV per spin above this order, with the structure held.", "Cooled in UppASD, the model ends in another collinear order, 0.01 meV per spin below this order. That gain is 0.3% of the cooled state's energy. In that state the Nb–Nb pairs at 4.89 Å that are opposed in this order have a mean cosine of +1.00, and the Nb–Nb pairs at 4.89 Å that are parallel in this order have a mean cosine of −1.00. The gain is under twice what the fit misses its own energies by, so it doesn't show which state is really lower.", "In a classical Monte Carlo (UppASD) the cooled state orders at 6.4 K, against 39 K in mean field. That state isn't the collinear order that was calculated, but is nearly level with it and has no net moment either, so its temperatures are taken for the crystal's. In one direction its order has next to no stiffness, since its layers or chains are hardly coupled or since couplings cancel, and a lone layer or chain of such spins never quite orders. So the Monte Carlo's figure is only an estimate: the temperature at which the order spreads across the finite sample that was simulated, or across one of its layers. Whether and where the real crystal orders would depend on its anisotropy and on quantum fluctuations, which are left out.", "The remaining notes are on the crystal's structure and ground state.", "The crystal's relaxation began in space group P-3m1 with 12 atoms in the primitive cell, and didn't keep that symmetry.", "The magnetic order is undecided, since the states that were compared may fill their orbitals differently.", "Against the structure on which the magnetic orders were first compared, the lowest one's relaxation strains the crystal by up to 10.0% and shifts atoms by up to 0.96 Å.", "Without a U, the gap in r²SCAN of a compound with moments on an open d shell can be several times too narrow."]}, "run_times": {"this_property": ["r²SCAN single point, 17 runs (spin-polarised): from 13 s (24 atoms, 72 k-points) to 34 s (48 atoms, 48 k-points) on 16 vCPUs, summing to 6.6 min.", "UppASD, classical Heisenberg Monte Carlo temperature scan with the model's ground state (2 spins and 8 couplings per cell, supercells of some thousands of spins): 25 s on 16 vCPUs (Intel Xeon).", "Together these used 1.9 vCPU-hours."]}}